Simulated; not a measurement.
{"formula": "PdAu2F8", "space_group": "C2/m", "property": "effective masses", "method": {"name": "r²SCAN+rVV10 without spin–orbit coupling or phonons, as the bare bands' conductivity masses, averaged over each edge's carriers at 300 K", "program": "The DFT code and BoltzTraP2 26.3.1", "known_error": "We have no test on magnets, whose masses depend strongly on the functional."}, "notes": ["A carrier's mass is the harmonic mean over directions.", "The distance to the next band is the least at one k-point, among the states within 0.1 eV of the edge.", "Spin–orbit coupling on its heavy atoms can change the masses markedly.", "The moments are held in their order, which a real crystal may have lost at 300 K. Another order, even of nearly the same energy, can halve or double a heavy mass.", "Coordinates of k are in the reciprocal axes of the conventional cell.", "The remaining notes are on the crystal's structure and ground state.", "Without a U, the gap in r²SCAN+rVV10 of a compound with moments on an open d shell can be several times too narrow.", "With spin–orbit coupling a gap in r²SCAN+rVV10 is usually too narrow, so it needn't be nearer the real one than the gap without.", "r²SCAN+rVV10 can choose the wrong magnetic order, or give one to a crystal that really has none."], "caution": "Some of these results are doubtful; see the notes after them.", "structure": {"cell": {"a": 8.854, "b": 7.364, "c": 4.887, "beta": 102.06}, "sites": [["Pd", "2a", 0, 0, 0], ["Au", "4i", 0.3162, 0, 0.5328], ["F", "4i", 0.1862, 0, 0.8287], ["F", "4i", 0.4495, 0, 0.2399], ["F", "8j", 0.1115, 0.171, 0.2682]], "relaxed_in": "r²SCAN+rVV10", "starting_structure": "a calculated one from the Alexandria database"}, "values": {"electron_mass_mₑ": 0.76, "electron_masses_by_direction_mₑ": {"at 4° from [10−1]": 0.27, "at 29° from [101]": 8.5, "along b": 16}, "electron_mass_within_layers_mₑ": 0.52, "electron_density_of_states_mass_mₑ": 5.8, "effective_density_of_conduction_states_at_300_K_per_cm3": 3.5e+20, "conduction_bottom_at": "near k = (0.65, 0.04, −0.41)", "distance_to_the_next_conduction_band_of_its_spin_eV": 0.76, "hole_mass_mₑ": 1.7, "hole_masses_by_direction_mₑ": {"at 2° from [10−1]": 0.65, "along b": 9.1, "at 24° from the normal to the ab plane": 9.4}, "hole_mass_within_layers_mₑ": 1.2, "hole_density_of_states_mass_mₑ": 3.7, "effective_density_of_valence_states_at_300_K_per_cm3": 1.8e+20, "valence_top_at": "Γ", "distance_to_the_next_valence_band_of_its_spin_eV": 0.6}, "ground_state": {"method": "r²SCAN+rVV10", "program": "dft", "energy_above_hull_meV_per_atom": 112, "magnetic_order": "antiferromagnetic"}, "notes_on_the_results": {"notes": ["HSE06 puts the conduction bottom near k = (0.81, 0, −0.28), so the electrons' masses may differ from these.", "The gap of these bands, 0.44 eV, is well under HSE06's, 1.43, so a light band's mass is probably too light.", "The remaining notes are on the crystal's structure and ground state.", "Another structure of this formula, a measured one (COD 1510405) in space group P2_1/c, lies 84 meV per atom below the crystal.", "Against the structure on which the magnetic orders were first compared, the lowest one's relaxation shifts atoms by up to 0.11 Å."]}, "run_times": {"this_property": ["r²SCAN+rVV10 single point with band energies, 6 runs (11 atoms, 256 k-points, spin-polarised): from 16 s (bands at 1 k-point) to 47 s (bands at 270 k-points) on 16 vCPUs (AMD EPYC), summing to 3.5 min.", "BoltzTraP2, band interpolation and Boltzmann transport (11 atoms, 4 bands, 621 irreducible k-points): 7 s on 4 vCPUs (AMD EPYC).", "Together these used 56 vCPU-minutes."]}}